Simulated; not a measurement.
{"step": "CH* + O* → OH* + C*", "face": "Rh(211)", "about": "Part of a network of reactions for the thermal atomic layer deposition of Rh on itself. The slab was cut from the crystal at rev-vdW-DF2's lattice (a = 3.811 Å), and is 8.4 Å thick, with its lowest 50% of atoms held. It has (111) terraces three atoms wide, between (100) steps. In rev-vdW-DF2's tests of this slab with Cl, CO and an adatom, a finer k-mesh than the energies' moved an energy of adsorption by up to 0.02 eV (1.3%), a wider cell (where the site was the same) by 0.006 eV (0.4%), and more held layers by 0.03 eV (1.7%), where the percentages are of those energies' mean size. The clean slab has no moment in rev-vdW-DF2, but r²SCAN+rVV10 has a magnetic state that is 2 meV an atom lower, which isn't used.", "method": "Plane-wave PAW DFT in our DFT code. rev-vdW-DF2 made the structures and vibrations, from starts that learned potentials proposed, and r²SCAN+rVV10, optB88-vdW and RPBE are single points on those structures. optB88-vdW is close kin to rev-vdW-DF2, so their agreement shows little, and RPBE has no dispersion, so it binds large fragments too weakly. A star marks what is adsorbed. Each fragment is alone in its cell on a clean face, where a film that grows is crowded and rough. Energies are electronic, with no zero-point energy unless they say so. The slab is Rh72, with its lowest 36 atoms held, in a cell of 1.07 nm² by 22.5 Å, with a dipole correction. Its k-mesh is 2×2 shifted for structures and 3×3 for energies, which are extrapolated from a Gaussian smearing of 0.2 eV. Each energy had a search for lower electronic states. rev-vdW-DF2's also tested for a magnet, and the other methods have spin only where it found one. Wavenumbers are with the slab held still, so by the reduced mass the stretch of a bond to one of its atoms is too low, by up to about half where that atom is much the lighter. Reactants and products are each at their lowest found, and apart, from runs that aren't among those timed here. Atoms count as bonded within 1.22 times the sum of their covalent radii plus 0.1 Å, and hollows of different stacking aren't told apart.", "search": "The learned potential PET-MAD began 18 scans and 40 guesses with the bonds half made, and refined the lowest, which it also tried at 24 other places. Another learned potential climbed from 32 copies of the lowest tops. DFT tried 2 of the lowest paths, and a lower one may exist. Moves between sites and conformers are taken to be faster than the step. One calculator jumped between all these structures, which is the likely cause of any warning on its trajectory's energy.", "known_errors": ["Against 15 barriers of small molecules on Ru, Rh, Ir and NiAl, derived from measurements (three are those of functionals that match molecular beams, one of them RPBE), the mean absolute error was 0.41 eV (46% of the mean size) in rev-vdW-DF2, 0.50 (55%) in r²SCAN+rVV10, 0.35 (39%) in optB88-vdW and 0.16 (18%) in RPBE. On average rev-vdW-DF2 put the 7 from the gas 0.56 eV (77%) too low, the 5 splittings on the surface 0.29 eV (31%) too low and the 3 recombinations 0.28 eV (22%) too high. In rev-vdW-DF2, 29 differences between them of over 0.2 eV (0.87 on average) were 58% off, and 86% had the right sign. So rev-vdW-DF2 missed our pass mark (0.2 eV and 25%, with differences under 50% off and 85% right in sign). RPBE met it. Trends between faces are barely tested. No measured case had a halogen, a precursor or a large ligand, or was on Mo or a silicide.", "A random 162 steps were searched again on PET-MAD alone, about three times as hard and from another seed. In rev-vdW-DF2 its top was over 0.1 eV lower (about 14% of a typical barrier) in 24, and that much higher in 11. Only 10 of the lower ones were converged saddles that lead to the products, and those were at most 0.5 eV lower.", "As a test of the program alone, VASP made r²SCAN+rVV10 single points on the same structures for 1099 steps of smaller fragments without spin. Its barriers differed from our DFT code's by a mean 0.004 eV (0.6% of their mean size), and by at most 0.03."], "outcome": "The top is a saddle that was converged on DFT's forces, with a negative curvature along its mode. DFT relaxations from its two sides gave the structures before and after it. Those could stop at 0.05 eV/Å, so either may be a shelf and no true minimum.", "top_above_the_reactants_eV": {"rev-vdW-DF2": 1.02, "r²SCAN+rVV10": 1.02, "optB88-vdW": 1.03, "RPBE": 1.1, "range": "0.08 eV, 8% of their mean size (0.01 eV without RPBE)"}, "reaction_energy_eV": {"rev-vdW-DF2": -0.27, "r²SCAN+rVV10": -0.38, "optB88-vdW": -0.23, "RPBE": -0.25, "range": "0.15 eV, 53% of their mean size (0.15 eV without RPBE)", "signs": "agree"}, "rates": {"about": "By transition-state theory, at kT/h over the highest in free energy of the top and the two sides, with no tunnelling, diffusion or count of equivalent paths. Where two fragments meet, a constant is per site, and is to be multiplied by both coverages. The adsorbate's atoms vibrate harmonically on a rigid slab, with imaginary modes and those under 50 cm⁻¹ raised to that, which understates the entropy of what is loosely bound.", "°C": [200, 300, 400], "forward": {"rev-vdW-DF2_zero_point_change_to_the_top_eV": -0.1, "rev-vdW-DF2_prefactor_over_the_top_at_300_°C_per_s": "4.0e+12", "log10_rate_constant_per_s": {"rev-vdW-DF2": [2.8, 4.5, 5.8], "r²SCAN+rVV10": [2.8, 4.5, 5.8], "optB88-vdW": [2.7, 4.5, 5.7], "RPBE": [2.0, 3.8, 5.2], "range": [0.8, 0.7, 0.6], "range_without_RPBE": [0.1, 0.0, 0.1]}}, "backward": {"rev-vdW-DF2_zero_point_change_to_the_top_eV": -0.13, "rev-vdW-DF2_prefactor_over_the_top_at_300_°C_per_s": "2.2e+12", "log10_rate_constant_per_s": {"rev-vdW-DF2": [0.0, 2.2, 3.7], "r²SCAN+rVV10": [-1.1, 1.2, 2.9], "optB88-vdW": [0.4, 2.5, 4.0], "RPBE": [-0.7, 1.6, 3.2], "range": [1.5, 1.3, 1.1], "range_without_RPBE": [1.5, 1.3, 1.1]}}}, "in_rev-vdW-DF2": {"apart": {"CH*": "C to 4 Rh", "O*": "O to 2 Rh", "C*": "C to 5 Rh", "OH*": "O to 2 Rh"}, "along_the_path": {"before": {"eV_against_the_top_on_the_structures_mesh": -0.73, "parting_C1–H2_Å": 1.1, "forming_H2–O3_Å": 2.35, "bonded": "C to 3 Rh; O to 2 Rh"}, "top": {"eV_against_the_top_on_the_structures_mesh": 0.0, "parting_C1–H2_Å": 1.35, "forming_H2–O3_Å": 1.22, "bonded": "C to 3 Rh; O to 2 Rh"}, "after": {"eV_against_the_top_on_the_structures_mesh": -0.36, "parting_C1–H2_Å": 2.62, "forming_H2–O3_Å": 0.98, "bonded": "C to 3 Rh; O to 2 Rh"}}, "at_the_top": {"bonds_to_the_slab_Å": {"C1–Rh(s)": [1.89, 1.99, 1.99], "O3–Rh(s)": [1.98, 1.98]}, "own_bonds_Å": {"C1–H2": 1.35, "H2–O3": 1.22}, "bader_charge_e": -0.88, "bader_charges_e": {"C1": -0.48, "H2": 0.42, "O3": -0.82}, "work_function_eV": {"clean": 5.15, "with_it": 5.35}, "d_band_centre_of_the_bonded_atoms_when_clean_eV": -1.76, "largest_move_of_a_slab_atom_Å": 0.14, "wavenumbers_cm-1": "1385i 328 341 370 462 492 715 1024 1306", "structure_Å": "C1 0.00 0.00 0.07; H2 -0.58 -0.71 1.06; O3 -1.34 -1.64 1.32; Rh(s) -1.38 0.47 -1.28; Rh(s) 0.73 -1.26 -1.28; Rh(s) 1.12 1.37 -0.60; Rh(s) -2.85 -1.29 0.09; Rh(s) -0.69 -3.05 0.09"}}, "run_times": ["a search for a fragment's poses with the learned potential PET-MAD (74 atoms): 118 s on 16 vCPUs (Intel Xeon).", "a search for a step's saddles with the learned potential PET-MAD (75 atoms): 397 s on 16 vCPUs (AMD EPYC).", "rev-vdW-DF2 search for a saddle and its ends in our DFT code, with the learned potential PET-MAD choosing the steps (75 atoms): 442 s on 16 vCPUs (AMD EPYC).", "rev-vdW-DF2 relaxation of a slab in our DFT code (72 atoms): 34 s on 16 vCPUs (AMD EPYC).", "rev-vdW-DF2 single point on a slab in our DFT code, with a search for lower electronic states, 3 runs (72 to 75 atoms): 15 to 709 s each on 16 vCPUs (AMD EPYC, Intel Xeon).", "r²SCAN+rVV10 single point on a slab in our DFT code, with a search for lower electronic states, 2 runs (72 to 75 atoms): 139 to 413 s each on 16 vCPUs (AMD EPYC, Intel Xeon).", "optB88-vdW single point on a slab in our DFT code, with a search for lower electronic states, 2 runs (72 to 75 atoms): 33 to 130 s each on 16 vCPUs (AMD EPYC, Intel Xeon).", "RPBE single point on a slab in our DFT code, with a search for lower electronic states, 2 runs (72 to 75 atoms): 38 to 39 s each on 16 vCPUs (AMD EPYC).", "searches for saddles and their ends with a learned potential, and not DFT (75 atoms): 12 s on one shared H100.", "rev-vdW-DF2 force constants of an adsorbate by finite differences in our DFT code (75 atoms): 273 s on 16 vCPUs (AMD EPYC)."]}